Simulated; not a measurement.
{"formula": "Sr3Ag2Al7", "space_group": "R-3m", "property": "orbital make-up of the electronic states", "method": {"name": "r²SCAN, with Löwdin's projections of the states", "program": "our DFT code", "known_error": "In our tests on 61 crystals, our DFT code and VASP agreed within 0.05 eV on a centre and 1 point on a share nine times in ten, but another choice of orbitals often changes a share by 10 to 60% of itself, and typically moves a centre by 0.1 eV, or by 0.3 for an early metal's d and 0.7 for a metal's p."}, "notes": ["Our DFT code projects the states on free atoms' orbitals, made orthogonal by Löwdin's method, and our own script averages over energy, so counts and shares are approximate.", "A shell's centre is the mean energy of the middle 80% of its filled states, over all its element's atoms, and its marks are the means around their 10% and 90% points. Its count includes its share of the bonds, so a formally empty shell has one too.", "Energies are from the Fermi level, and states are counted down to −12 eV, or −17 for Al 3p. A shell may have gaps between its marks, so its centre is a mean and needn't be a level. Weight in a distant band can pull a mark far out, and the centre too.", "Densities of states are of both spins, and are converged to about 5%, except beside narrow peaks and in dips. Those at the Fermi level are averaged over about 0.1 eV, so beside a steep edge they take in its tail.", "The rest of the states lies in shells that aren't named, such as most elements' outer s, or in no orbital, as between the atoms. Most metals' empty p shells aren't projected on, so their neighbours' counts and shares take in part of that weight.", "The empty d shell of Sr is projected on for the shares, and not for the counts.", "The d shell of Sr is wide enough to take in part of the neighbours' states, so its weight at the Fermi level can be too high."], "structure": {"cell": {"a": 5.764, "c": 27.346}, "sites": [["Sr", "3a", 0, 0, 0], ["Sr", "6c", 0, 0, 0.1433], ["Ag", "6c", 0, 0, 0.3359], ["Al", "3b", 0, 0, 0.5], ["Al", "18h", 0.164, 0.836, 0.2533]], "relaxed_in": "r²SCAN", "starting_structure": "a calculated one from the Alexandria database"}, "values": {"filled_shells": {"Ag 4d": {"electrons_per_atom": 9.8, "centre_eV": -5.56, "lower_mark_eV": -6.4, "upper_mark_eV": -4.5}, "Al 3p": {"electrons_per_atom": 2.5, "centre_eV": -2.66, "lower_mark_eV": -6.6, "upper_mark_eV": -0.5}}, "states_at_the_fermi_level_per_eV_per_atom": 0.4, "mean_states_per_eV_per_atom_in_ranges_from_the_fermi_level": {"−1.5 to 0 eV": 0.47, "−0.3 to 0 eV": 0.39, "0 to 0.3 eV": 0.37, "0 to 1.5 eV": 0.32}, "shares_at_the_fermi_level_percent": {"Al 3p": 53, "Sr 4d": 29, "Ag 4d": 2, "the rest": 16}, "states_at_the_fermi_level_per_eV_per_atom_of_its_element": {"Sr 4d": 0.47, "Ag 4d": 0.05, "Al 3p": 0.37}}, "ground_state": {"method": "r²SCAN", "program": "our DFT code", "energy_above_hull_meV_per_atom": 9, "magnetic_order": "none"}, "notes_on_the_results": {"notes": ["Within 1.5 eV of the Fermi level the density of states, per eV and atom and averaged over about 0.1 eV, is highest (0.59) at the lower end of that range. Within 1.5 eV of the Fermi level it is lowest (0.25) at +1.05 eV."]}, "run_times": {"this_property": ["Our DFT code, r²SCAN single point with density of states, 2 runs (12 atoms, 7×7×7 k-mesh, 14×14×14 k-mesh for the density of states): 30 to 31 s each on 16 vCPUs (AMD EPYC).", "Of these, the runs added for the analysis of the shells (methods run: r²SCAN) used 8.0 vCPU-minutes.", "Of these, the runs added for the analysis of the Fermi level (methods run: r²SCAN) used 8.3 vCPU-minutes.", "A calculation may also rest on runs that weren't added for it."]}}